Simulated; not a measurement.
{"formula": "Co2Pt4CuAu", "space_group": "P4mm", "property": "magnetic moments under pressure", "method": {"name": "r²SCAN, from cells of slightly less and more volume with the shape and atoms relaxed, at 0 K", "program": "dft", "known_error": "In our tests of r²SCAN on three strongly magnetic metals, the net moment's fall with pressure was within 12% of the measured one in two of them, but three times too small in YFe₂, and in 29 crystals whose d ln m/d ln V was 1 or more, another meta-GGA found no magnetic order in half, and typically differed by a factor of two in the rest."}, "notes": ["The values leave out spin–orbit coupling.", "The remaining notes are on the crystal's structure and ground state.", "r²SCAN puts the magnetic metals Cr, Fe and Co too low in energy beside many of their compounds, so one that has been made can seem unstable, most of all where that element is among its competing phases.", "r²SCAN can give a metal moments that are too large, or that the real one lacks, and can choose the wrong order."], "caution": "The crystal's structure or ground state is in some doubt; see the notes after the results.", "structure": {"cell": {"a": 2.732, "c": 15.156}, "sites": [["Co", "1a", 0, 0, 0], ["Co", "1a", 0, 0, 0.242], ["Pt", "1b", 0.5, 0.5, 0.1205], ["Pt", "1b", 0.5, 0.5, 0.3573], ["Pt", "1b", 0.5, 0.5, 0.6449], ["Pt", "1b", 0.5, 0.5, 0.8831], ["Cu", "1a", 0, 0, 0.7622], ["Au", "1a", 0, 0, 0.5025]], "relaxed_in": "r²SCAN", "starting_structure": "a calculated one, made by putting other elements into a structure from the Materials Project or the Crystallography Open Database and relaxing it with the learned potential PET-OMat"}, "values": {"log_moment_slope_with_log_volume": 0.24, "hydrostatic_bulk_modulus_GPa": 214}, "ground_state": {"method": "r²SCAN", "program": "dft", "energy_above_hull_meV_per_atom": 44, "magnetic_order": "ferromagnetic", "kind_of_order_is_decided_in_this_method": false}, "notes_on_the_results": {"notes": ["With 2% less and more volume (steps of 0.02 in ln V), and the shape and atoms relaxed, in the same magnetic order, the pressure changes by +4.53 and −4.04 GPa, which is a bulk modulus of 214 GPa. Each 1% of volume changes a by 0.27% and c by 0.46%.", "The integral of the spin density's size, which is 0.75 μB per atom, changes by −0.53% when squeezed and by +0.42% when stretched, so d ln m/d ln V is 0.24. The net moment changes by −0.025 and +0.021 μB per formula unit.", "The remaining notes are on the crystal's structure and ground state.", "The magnetic order is undecided, since the lowest states are too close to rank with confidence."]}, "run_times": {"this_property": ["r²SCAN relaxation in a fixed cell, 7 runs (8 atoms, 784 k-points, spin-polarised): from 19 s (1 step) to 74 s (4 steps) on 16 vCPUs, summing to 4.2 min."]}}